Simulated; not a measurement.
{"series": "Adatoms on Ru(10-10)", "what_changes": "the adatom", "about": "These values are gathered from the members' own records, and the series may have further members that aren't given here. A pair of members is compared in the methods that have both. The methods disagree on it if two put it in opposite orders, each by more than any stated margin, and it's otherwise too close to tell if one is within that margin. Signs are counted likewise. A percentage is null where the mean size is within the margin. Agreement between methods doesn't show that they're right.", "quantities": [{"quantity": "barrier for hopping, in the easiest direction, in eV", "methods_and_checks": ["Plane-wave PAW in the DFT code. Sites and paths were searched on a learned potential that was corrected to each member's first method, and were converged in every semilocal one, while any hybrid's values are single points. A barrier for hopping is the highest saddle on the lowest route that was found from the adatom's lowest site to a copy of it, less that site's energy. On flat faces, mostly of metals, r²SCAN+rVV10's barriers have a median error of 26% against 87 measurements, which misses our mark of 20%."], "members": [{"member": "H", "note": "Its own record lists a doubt.", "PBEsol": 0.128, "r²SCAN+rVV10": 0.157, "RPBE": 0.123}, {"member": "B", "note": "Its own record lists a doubt.", "PBEsol": 0.817, "r²SCAN+rVV10": 0.775, "RPBE": 0.768}, {"member": "C", "note": "Its own record lists a doubt.", "PBEsol": 0.803, "r²SCAN+rVV10": 0.724, "RPBE": 0.684}, {"member": "N", "note": "Its own record lists a doubt.", "PBEsol": 0.682, "r²SCAN+rVV10": 0.659, "RPBE": 0.62}, {"member": "O", "note": "Its own record lists a doubt.", "PBEsol": 0.481, "r²SCAN+rVV10": 0.493, "RPBE": 0.418}, {"member": "F", "note": "Its own record lists a doubt.", "PBEsol": 0.114, "r²SCAN+rVV10": 0.154, "RPBE": 0.044}, {"member": "Na", "note": "Its own record lists a doubt.", "PBEsol": 0.007, "r²SCAN+rVV10": 0.004, "RPBE": 0.006}, {"member": "Mg", "note": "Its own record lists a doubt.", "PBEsol": 0.119, "r²SCAN+rVV10": 0.144, "RPBE": 0.119}, {"member": "Al", "note": "Its own record lists a doubt.", "r²SCAN+rVV10": 0.38}, {"member": "Si", "note": "Its own record lists a doubt.", "PBEsol": 0.591, "r²SCAN+rVV10": 0.623, "RPBE": 0.555}, {"member": "P", "note": "Its own record lists a doubt.", "PBEsol": 0.68, "r²SCAN+rVV10": 0.694, "RPBE": 0.628}, {"member": "S", "note": "Its own record lists a doubt.", "PBEsol": 0.592, "r²SCAN+rVV10": 0.591, "RPBE": 0.515}, {"member": "Cl", "note": "Its own record lists a doubt.", "PBEsol": 0.411, "r²SCAN+rVV10": 0.394, "RPBE": 0.501}, {"member": "Ti", "note": "Its own record lists a doubt.", "PBEsol": 0.1, "r²SCAN+rVV10": 0.121, "RPBE": 0.097}, {"member": "V", "note": "Its own record lists a doubt.", "PBEsol": 0.282, "r²SCAN+rVV10": 0.284, "RPBE": 0.272}, {"member": "Cr", "note": "Its own record lists a doubt.", "PBEsol": 0.201, "r²SCAN+rVV10": 0.154, "RPBE": 0.15}, {"member": "Mn", "note": "Its own record lists a doubt.", "PBEsol": 0.143, "r²SCAN+rVV10": 0.142, "RPBE": 0.112}, {"member": "Fe", "note": "Its own record lists a doubt.", "PBEsol": 0.287, "RPBE": 0.259}, {"member": "Co", "note": "Its own record lists a doubt.", "PBEsol": 0.412, "RPBE": 0.368}, {"member": "Ni", "note": "Its own record lists a doubt.", "PBEsol": 0.376, "r²SCAN+rVV10": 0.399, "RPBE": 0.33}, {"member": "Cu", "note": "Its own record lists a doubt.", "PBEsol": 0.299, "r²SCAN+rVV10": 0.278, "RPBE": 0.25}, {"member": "Zn", "note": "Its own record lists a doubt.", "PBEsol": 0.287, "r²SCAN+rVV10": 0.312, "RPBE": 0.232}, {"member": "Ga", "note": "Its own record lists a doubt.", "PBEsol": 0.358, "r²SCAN+rVV10": 0.412, "RPBE": 0.321}, {"member": "Ge", "note": "Its own record lists a doubt.", "PBEsol": 0.492, "r²SCAN+rVV10": 0.537, "RPBE": 0.465}, {"member": "Y", "note": "Its own record lists a doubt.", "PBEsol": 0.112, "r²SCAN+rVV10": 0.074, "RPBE": 0.103}, {"member": "Zr", "note": "Its own record lists a doubt.", "PBEsol": 0.058, "r²SCAN+rVV10": 0.08, "RPBE": 0.059}, {"member": "Nb", "note": "Its own record lists a doubt.", "PBEsol": 0.247, "r²SCAN+rVV10": 0.286, "RPBE": 0.255}, {"member": "Mo", "note": "Its own record lists a doubt.", "PBEsol": 0.399, "r²SCAN+rVV10": 0.455, "RPBE": 0.387}, {"member": "Ru", "note": "Its own record lists a doubt.", "PBEsol": 0.54, "r²SCAN+rVV10": 0.441, "RPBE": 0.503}, {"member": "Rh", "note": "Its own record lists a doubt.", "PBEsol": 0.487, "r²SCAN+rVV10": 0.513, "RPBE": 0.454}, {"member": "Pd", "note": "Its own record lists a doubt.", "PBEsol": 0.335, "r²SCAN+rVV10": 0.339, "RPBE": 0.298}, {"member": "Ag", "note": "Its own record lists a doubt.", "PBEsol": 0.165, "r²SCAN+rVV10": 0.14, "RPBE": 0.125}, {"member": "In", "note": "Its own record lists a doubt.", "PBEsol": 0.164, "r²SCAN+rVV10": 0.204, "RPBE": 0.145}, {"member": "Sn", "note": "Its own record lists a doubt.", "PBEsol": 0.248, "r²SCAN+rVV10": 0.304, "RPBE": 0.238}, {"member": "Sb", "note": "Its own record lists a doubt.", "PBEsol": 0.38, "r²SCAN+rVV10": 0.436, "RPBE": 0.366}, {"member": "Hf", "note": "Its own record lists a doubt.", "PBEsol": 0.073, "r²SCAN+rVV10": 0.1, "RPBE": 0.073}, {"member": "Ta", "note": "Its own record lists a doubt.", "PBEsol": 0.284, "r²SCAN+rVV10": 0.322, "RPBE": 0.294}, {"member": "W", "note": "Its own record lists a doubt.", "PBEsol": 0.452, "r²SCAN+rVV10": 0.517, "RPBE": 0.453}, {"member": "Os", "note": "Its own record lists a doubt.", "PBEsol": 0.608, "r²SCAN+rVV10": 0.626, "RPBE": 0.564}, {"member": "Ir", "note": "Its own record lists a doubt.", "PBEsol": 0.581, "r²SCAN+rVV10": 0.611, "RPBE": 0.551}, {"member": "Pt", "note": "Its own record lists a doubt.", "PBEsol": 0.445, "r²SCAN+rVV10": 0.451, "RPBE": 0.403}, {"member": "Au", "note": "Its own record lists a doubt.", "PBEsol": 0.243, "r²SCAN+rVV10": 0.219, "RPBE": 0.184}, {"member": "Pb", "note": "Its own record lists a doubt.", "PBEsol": 0.185, "r²SCAN+rVV10": 0.238, "RPBE": 0.172}, {"member": "Bi", "note": "Its own record lists a doubt.", "PBEsol": 0.276, "r²SCAN+rVV10": 0.34, "RPBE": 0.27}], "agreement": {"margin": 0.02, "all methods": {"on_each_member's_sign": {"agree": 42, "disagree": 0, "too_close_to_tell": 1}, "on_each_pair's_order": {"agree": 796, "disagree": 21, "too_close_to_tell": 86}}, "RPBE against PBEsol": {"on_each_member's_sign": {"agree": 42, "disagree": 0, "too_close_to_tell": 1}, "on_each_pair's_order": {"agree": 821, "disagree": 8, "too_close_to_tell": 74}, "mean_difference": -0.0281, "mean_absolute_difference_as_percent_of_the_mean_size": 9.6, "mean_absolute_difference_in_changes_between_members_as_percent_of_their_mean_size": 14.6}, "r²SCAN+rVV10 against PBEsol": {"on_each_member's_sign": {"agree": 40, "disagree": 0, "too_close_to_tell": 1}, "on_each_pair's_order": {"agree": 737, "disagree": 10, "too_close_to_tell": 73}, "mean_difference": 0.0122, "mean_absolute_difference_as_percent_of_the_mean_size": 9.4, "mean_absolute_difference_in_changes_between_members_as_percent_of_their_mean_size": 17.3}}}, {"quantity": "adsorption energy, in eV", "methods_and_checks": ["Plane-wave PAW in the DFT code. Sites and paths were searched on a learned potential that was corrected to each member's first method, and were converged in every semilocal one, while any hybrid's values are single points. An adsorption energy is from the clean slab and the free atom, and is negative where the atom binds. Against 26 measured adsorption energies of metal atoms, nearly all on metals, r²SCAN+rVV10's median error is 26% (0.53 eV; always guessing the measured median gives 15%), and it binds too strongly in 21. That misses our mark of 10%."], "members": [{"member": "H", "note": "Its own record lists a doubt.", "PBEsol": -3.04, "r²SCAN+rVV10": -2.962, "RPBE": -2.699}, {"member": "B", "note": "Its own record lists a doubt.", "PBEsol": -7.04, "r²SCAN+rVV10": -6.666, "RPBE": -6.145}, {"member": "C", "note": "Its own record lists a doubt.", "PBEsol": -7.974, "r²SCAN+rVV10": -7.282, "RPBE": -6.941}, {"member": "N", "note": "Its own record lists a doubt.", "PBEsol": -6.37, "r²SCAN+rVV10": -5.566, "RPBE": -5.453}, {"member": "O", "note": "Its own record lists a doubt.", "PBEsol": -6.303, "r²SCAN+rVV10": -5.707, "RPBE": -5.3}, {"member": "F", "note": "Its own record lists a doubt.", "PBEsol": -4.696, "r²SCAN+rVV10": -4.417, "RPBE": -4.039}, {"member": "Na", "note": "Its own record lists a doubt.", "PBEsol": -2.474, "r²SCAN+rVV10": -2.575, "RPBE": -2.076}, {"member": "Mg", "note": "Its own record lists a doubt.", "PBEsol": -2.875, "r²SCAN+rVV10": -3.003, "RPBE": -2.233}, {"member": "Al", "note": "Its own record lists a doubt.", "PBEsol": -5.044, "r²SCAN+rVV10": -5.032, "RPBE": -4.216}, {"member": "Si", "note": "Its own record lists a doubt.", "PBEsol": -6.629, "r²SCAN+rVV10": -6.451, "RPBE": -5.676}, {"member": "P", "note": "Its own record lists a doubt.", "PBEsol": -6.562, "r²SCAN+rVV10": -6.221, "RPBE": -5.537}, {"member": "S", "note": "Its own record lists a doubt.", "PBEsol": -6.507, "r²SCAN+rVV10": -6.194, "RPBE": -5.42}, {"member": "Cl", "note": "Its own record lists a doubt.", "PBEsol": -4.232, "r²SCAN+rVV10": -4.117, "RPBE": -3.511}, {"member": "Ti", "note": "Its own record lists a doubt.", "PBEsol": -6.953, "r²SCAN+rVV10": -6.055, "RPBE": -5.788}, {"member": "V", "note": "Its own record lists a doubt.", "PBEsol": -6.084, "r²SCAN+rVV10": -5.077, "RPBE": -4.926}, {"member": "Cr", "note": "Its own record lists a doubt.", "PBEsol": -4.115, "r²SCAN+rVV10": -3.643, "RPBE": -3.194}, {"member": "Mn", "note": "Its own record lists a doubt.", "PBEsol": -4.389, "r²SCAN+rVV10": -4.027, "RPBE": -3.393}, {"member": "Fe", "note": "Its own record lists a doubt.", "PBEsol": -5.259, "r²SCAN+rVV10": -4.773, "RPBE": -4.076}, {"member": "Co", "note": "Its own record lists a doubt.", "PBEsol": -5.21, "r²SCAN+rVV10": -4.466, "RPBE": -3.886}, {"member": "Ni", "note": "Its own record lists a doubt.", "PBEsol": -5.214, "r²SCAN+rVV10": -4.503, "RPBE": -4.001}, {"member": "Cu", "note": "Its own record lists a doubt.", "PBEsol": -3.969, "r²SCAN+rVV10": -3.99, "RPBE": -3.049}, {"member": "Zn", "note": "Its own record lists a doubt.", "PBEsol": -2.301, "r²SCAN+rVV10": -2.413, "RPBE": -1.47}, {"member": "Ga", "note": "Its own record lists a doubt.", "PBEsol": -4.459, "r²SCAN+rVV10": -4.437, "RPBE": -3.525}, {"member": "Ge", "note": "Its own record lists a doubt.", "PBEsol": -5.973, "r²SCAN+rVV10": -5.829, "RPBE": -4.953}, {"member": "Y", "note": "Its own record lists a doubt.", "PBEsol": -6.738, "r²SCAN+rVV10": -6.498, "RPBE": -5.614}, {"member": "Zr", "note": "Its own record lists a doubt.", "PBEsol": -8.152, "r²SCAN+rVV10": -7.4, "RPBE": -6.848}, {"member": "Nb", "note": "Its own record lists a doubt.", "PBEsol": -7.951, "r²SCAN+rVV10": -7.089, "RPBE": -6.603}, {"member": "Mo", "note": "Its own record lists a doubt.", "PBEsol": -6.377, "r²SCAN+rVV10": -5.216, "RPBE": -4.952}, {"member": "Ru", "note": "Its own record lists a doubt.", "PBEsol": -6.855, "r²SCAN+rVV10": -5.788, "RPBE": -5.263}, {"member": "Rh", "note": "Its own record lists a doubt.", "PBEsol": -6.484, "r²SCAN+rVV10": -5.591, "RPBE": -5.014}, {"member": "Pd", "note": "Its own record lists a doubt.", "PBEsol": -4.705, "r²SCAN+rVV10": -4.666, "RPBE": -3.536}, {"member": "Ag", "note": "Its own record lists a doubt.", "PBEsol": -3.18, "r²SCAN+rVV10": -3.243, "RPBE": -2.263}, {"member": "In", "note": "Its own record lists a doubt.", "PBEsol": -4.042, "r²SCAN+rVV10": -4.062, "RPBE": -3.121}, {"member": "Sn", "note": "Its own record lists a doubt.", "PBEsol": -5.475, "r²SCAN+rVV10": -5.388, "RPBE": -4.462}, {"member": "Sb", "note": "Its own record lists a doubt.", "PBEsol": -5.534, "r²SCAN+rVV10": -5.315, "RPBE": -4.458}, {"member": "Hf", "note": "Its own record lists a doubt.", "PBEsol": -8.149, "r²SCAN+rVV10": -7.789, "RPBE": -6.812}, {"member": "Ta", "note": "Its own record lists a doubt.", "PBEsol": -8.917, "r²SCAN+rVV10": -8.289, "RPBE": -7.421}, {"member": "W", "note": "Its own record lists a doubt.", "PBEsol": -7.9, "r²SCAN+rVV10": -6.993, "RPBE": -6.444}, {"member": "Os", "note": "Its own record lists a doubt.", "PBEsol": -7.793, "r²SCAN+rVV10": -6.807, "RPBE": -6.122}, {"member": "Ir", "note": "Its own record lists a doubt.", "PBEsol": -7.602, "r²SCAN+rVV10": -6.755, "RPBE": -5.998}, {"member": "Pt", "note": "Its own record lists a doubt.", "PBEsol": -6.534, "r²SCAN+rVV10": -6.224, "RPBE": -5.19}, {"member": "Au", "note": "Its own record lists a doubt.", "PBEsol": -3.989, "r²SCAN+rVV10": -4.054, "RPBE": -2.917}, {"member": "Pb", "note": "Its own record lists a doubt.", "PBEsol": -5.057, "r²SCAN+rVV10": -4.923, "RPBE": -4.071}, {"member": "Bi", "note": "Its own record lists a doubt.", "PBEsol": -5.136, "r²SCAN+rVV10": -4.842, "RPBE": -4.074}], "agreement": {"margin": 0.02, "all methods": {"on_each_member's_sign": {"agree": 44, "disagree": 0}, "on_each_pair's_order": {"agree": 876, "disagree": 62, "too_close_to_tell": 8}}, "r²SCAN+rVV10 against PBEsol": {"on_each_member's_sign": {"agree": 44, "disagree": 0}, "on_each_pair's_order": {"agree": 893, "disagree": 44, "too_close_to_tell": 9}, "mean_difference": 0.407, "mean_absolute_difference_as_percent_of_the_mean_size": 7.6, "mean_absolute_difference_in_changes_between_members_as_percent_of_their_mean_size": 22.7}, "RPBE against PBEsol": {"on_each_member's_sign": {"agree": 44, "disagree": 0}, "on_each_pair's_order": {"agree": 902, "disagree": 31, "too_close_to_tell": 13}, "mean_difference": 1.08, "mean_absolute_difference_as_percent_of_the_mean_size": 19.0, "mean_absolute_difference_in_changes_between_members_as_percent_of_their_mean_size": 17.1}}}, {"quantity": "barrier for hopping, in any other direction, in eV", "methods_and_checks": ["Plane-wave PAW in the DFT code. Sites and paths were searched on a learned potential that was corrected to each member's first method, and were converged in every semilocal one, while any hybrid's values are single points. A barrier for hopping is the highest saddle on the lowest route that was found from the adatom's lowest site to a copy of it, less that site's energy. On flat faces, mostly of metals, r²SCAN+rVV10's barriers have a median error of 26% against 87 measurements, which misses our mark of 20%."], "members": [{"member": "B", "note": "Its own record lists a doubt.", "PBEsol": 1.134, "r²SCAN+rVV10": 1.083, "RPBE": 0.991}, {"member": "F", "note": "Its own record lists a doubt.", "PBEsol": 0.628, "r²SCAN+rVV10": 0.579, "RPBE": 0.602}, {"member": "Na", "note": "Its own record lists a doubt.", "r²SCAN+rVV10": 0.379}, {"member": "Mg", "note": "Its own record lists a doubt.", "PBEsol": 0.767, "r²SCAN+rVV10": 0.818, "RPBE": 0.687}, {"member": "Al", "note": "Its own record lists a doubt.", "PBEsol": 1.091, "r²SCAN+rVV10": 1.139, "RPBE": 0.973}, {"member": "Si", "note": "Its own record lists a doubt.", "PBEsol": 1.305, "r²SCAN+rVV10": 1.323, "RPBE": 1.142}, {"member": "P", "note": "Its own record lists a doubt.", "PBEsol": 1.246, "r²SCAN+rVV10": 1.246, "RPBE": 1.044}, {"member": "S", "note": "Its own record lists a doubt.", "PBEsol": 0.775, "r²SCAN+rVV10": 0.776, "RPBE": 0.567}, {"member": "Ti", "note": "Its own record lists a doubt.", "PBEsol": 0.96, "r²SCAN+rVV10": 1.057, "RPBE": 0.863}, {"member": "V", "note": "Its own record lists a doubt.", "PBEsol": 0.875, "r²SCAN+rVV10": 0.962, "RPBE": 0.773}, {"member": "Cr", "note": "Its own record lists a doubt.", "PBEsol": 0.976, "r²SCAN+rVV10": 1.022, "RPBE": 0.869}, {"member": "Mn", "note": "Its own record lists a doubt.", "PBEsol": 1.024, "r²SCAN+rVV10": 0.966, "RPBE": 0.816}, {"member": "Fe", "note": "Its own record lists a doubt.", "PBEsol": 1.087, "r²SCAN+rVV10": 1.213, "RPBE": 0.948}, {"member": "Co", "note": "Its own record lists a doubt.", "PBEsol": 1.052, "r²SCAN+rVV10": 1.056, "RPBE": 0.866}, {"member": "Ni", "note": "Its own record lists a doubt.", "PBEsol": 1.091, "r²SCAN+rVV10": 1.111, "RPBE": 0.911}, {"member": "Cu", "note": "Its own record lists a doubt.", "PBEsol": 0.846, "r²SCAN+rVV10": 0.856, "RPBE": 0.65}, {"member": "Ge", "note": "Its own record lists a doubt.", "PBEsol": 1.166, "r²SCAN+rVV10": 1.186, "RPBE": 0.985}, {"member": "Y", "note": "Its own record lists a doubt.", "PBEsol": 1.167, "r²SCAN+rVV10": 1.2, "RPBE": 1.045}, {"member": "Zr", "note": "Its own record lists a doubt.", "PBEsol": 1.222, "r²SCAN+rVV10": 1.276, "RPBE": 1.073}, {"member": "Nb", "note": "Its own record lists a doubt.", "PBEsol": 1.239, "r²SCAN+rVV10": 1.292, "RPBE": 1.067}, {"member": "Mo", "note": "Its own record lists a doubt.", "PBEsol": 1.19, "r²SCAN+rVV10": 1.219, "RPBE": 0.993}, {"member": "Ru", "note": "Its own record lists a doubt.", "PBEsol": 1.302, "r²SCAN+rVV10": 1.334, "RPBE": 1.073}, {"member": "Rh", "note": "Its own record lists a doubt.", "PBEsol": 1.367, "r²SCAN+rVV10": 1.374, "RPBE": 1.137}, {"member": "Pd", "note": "Its own record lists a doubt.", "PBEsol": 1.217, "r²SCAN+rVV10": 1.196, "RPBE": 0.975}, {"member": "Ag", "note": "Its own record lists a doubt.", "PBEsol": 0.665, "r²SCAN+rVV10": 0.674, "RPBE": 0.447}, {"member": "In", "note": "Its own record lists a doubt.", "PBEsol": 0.822, "r²SCAN+rVV10": 0.841, "RPBE": 0.638}, {"member": "Sn", "note": "Its own record lists a doubt.", "PBEsol": 1.158, "r²SCAN+rVV10": 1.18, "RPBE": 0.97}, {"member": "Sb", "note": "Its own record lists a doubt.", "PBEsol": 1.214, "r²SCAN+rVV10": 1.232, "RPBE": 1.018}, {"member": "Hf", "note": "Its own record lists a doubt.", "PBEsol": 1.296, "r²SCAN+rVV10": 1.397, "RPBE": 1.154}, {"member": "Ta", "note": "Its own record lists a doubt.", "PBEsol": 1.415, "r²SCAN+rVV10": 1.512, "RPBE": 1.248}, {"member": "W", "note": "Its own record lists a doubt.", "PBEsol": 1.397, "r²SCAN+rVV10": 1.472, "RPBE": 1.198}, {"member": "Os", "note": "Its own record lists a doubt.", "PBEsol": 1.363, "r²SCAN+rVV10": 1.362, "RPBE": 1.095}, {"member": "Ir", "note": "Its own record lists a doubt.", "PBEsol": 1.384, "r²SCAN+rVV10": 1.377, "RPBE": 1.108}, {"member": "Pt", "note": "Its own record lists a doubt.", "PBEsol": 1.263, "r²SCAN+rVV10": 1.264, "RPBE": 0.992}, {"member": "Au", "note": "Its own record lists a doubt.", "PBEsol": 0.673, "r²SCAN+rVV10": 0.662, "RPBE": 0.407}, {"member": "Pb", "note": "Its own record lists a doubt.", "PBEsol": 1.023, "r²SCAN+rVV10": 1.03, "RPBE": 0.841}, {"member": "Bi", "note": "Its own record lists a doubt.", "PBEsol": 1.126, "r²SCAN+rVV10": 1.135, "RPBE": 0.934}], "agreement": {"margin": 0.02, "all methods": {"on_each_member's_sign": {"agree": 36, "disagree": 0}, "on_each_pair's_order": {"agree": 545, "disagree": 33, "too_close_to_tell": 52}}, "PBEsol against r²SCAN+rVV10": {"on_each_member's_sign": {"agree": 36, "disagree": 0}, "on_each_pair's_order": {"agree": 574, "disagree": 14, "too_close_to_tell": 42}, "mean_difference": -0.0249, "mean_absolute_difference_as_percent_of_the_mean_size": 3.2, "mean_absolute_difference_in_changes_between_members_as_percent_of_their_mean_size": 17.9}, "RPBE against r²SCAN+rVV10": {"on_each_member's_sign": {"agree": 36, "disagree": 0}, "on_each_pair's_order": {"agree": 562, "disagree": 17, "too_close_to_tell": 51}, "mean_difference": -0.203, "mean_absolute_difference_as_percent_of_the_mean_size": 18.2, "mean_absolute_difference_in_changes_between_members_as_percent_of_their_mean_size": 22.1}}}, {"quantity": "barrier for exchange with a surface atom, in eV", "methods_and_checks": ["Plane-wave PAW in the DFT code. Sites and paths were searched on a learned potential that was corrected to each member's first method, and were converged in every semilocal one, while any hybrid's values are single points. In an exchange the adatom takes a surface atom's place, and that atom becomes the adatom. On flat faces, mostly of metals, r²SCAN+rVV10's barriers have a median error of 26% against 87 measurements, which misses our mark of 20%."], "members": [{"member": "Mo", "note": "Its own record lists a doubt.", "PBEsol": 1.758, "r²SCAN+rVV10": 1.636, "RPBE": 1.494}, {"member": "Ru", "note": "Its own record lists a doubt.", "PBEsol": 1.905, "r²SCAN+rVV10": 1.822, "RPBE": 1.676}, {"member": "Ta", "note": "Its own record lists a doubt.", "PBEsol": 1.876, "r²SCAN+rVV10": 1.8, "RPBE": 1.641}, {"member": "W", "note": "Its own record lists a doubt.", "PBEsol": 1.703, "r²SCAN+rVV10": 1.587, "RPBE": 1.45}, {"member": "Os", "note": "Its own record lists a doubt.", "PBEsol": 1.73, "r²SCAN+rVV10": 1.578, "RPBE": 1.498}, {"member": "Ir", "note": "Its own record lists a doubt.", "PBEsol": 1.914, "r²SCAN+rVV10": 1.771, "RPBE": 1.693}, {"member": "Pt", "note": "Its own record lists a doubt.", "PBEsol": 2.049, "r²SCAN+rVV10": 1.91, "RPBE": 1.846}], "agreement": {"margin": 0.02, "all methods": {"on_each_member's_sign": {"agree": 7, "disagree": 0}, "on_each_pair's_order": {"agree": 17, "disagree": 1, "too_close_to_tell": 3}}, "r²SCAN+rVV10 against PBEsol": {"on_each_member's_sign": {"agree": 7, "disagree": 0}, "on_each_pair's_order": {"agree": 18, "disagree": 1, "too_close_to_tell": 2}, "mean_difference": -0.119, "mean_absolute_difference_as_percent_of_the_mean_size": 6.4, "mean_absolute_difference_in_changes_between_members_as_percent_of_their_mean_size": 23.9}, "RPBE against PBEsol": {"on_each_member's_sign": {"agree": 7, "disagree": 0}, "on_each_pair's_order": {"agree": 19, "disagree": 0, "too_close_to_tell": 2}, "mean_difference": -0.234, "mean_absolute_difference_as_percent_of_the_mean_size": 12.7, "mean_absolute_difference_in_changes_between_members_as_percent_of_their_mean_size": 16.3}}}]}